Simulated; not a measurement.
{"formula": "SrPd2InGe", "space_group": "P4/nmm", "property": "relaxed structure and formation energy", "method": {"name": "r²SCAN", "program": "dft", "known_error": "On alloys and other crystals with few anions or none in our tests, it missed measured formation enthalpies by 0.05 eV per atom and volumes by 1.5% on average. Its competing phases and elements may have used any of our builds. Put on one zero, their energies agreed within 0.13 meV per atom in nine of ten, but about one magnetic run in fifty ended in another state."}, "notes": ["A learned potential took the relaxation's first steps, and DFT finished it. No distortion of lower symmetry was looked for, except any that an order of spins or orbitals brings, so the crystal may be unstable against one.", "The hull is built from a list of measured and predicted phases of these elements, in the same method. Most of those were relaxed by a learned potential and then loosely by DFT, which in a few left the potential's cell as it was.", "In our tests the cohesive energies of 22 transition metals missed by 0.4 eV per atom on average, and a compound carries its elements' errors in proportion.", "The states at the Fermi level are averaged over about 0.1 eV.", "A label such as Pd1 counts that element's sites, in the structure's order.", "Our list of phases has no other structure of this formula, so none was compared."], "values": {"formation_energy_eV_per_atom": -0.735, "energy_above_hull_meV_per_atom": 0, "cohesive_energy_eV_per_atom": 3.99, "band_gap_eV": 0.0, "states_at_fermi_level_per_eV_per_atom": 0.53, "unenhanced_sommerfeld_coefficient_mJ_per_K2_per_mol_of_atoms": 1.26, "density_g_per_cm3": 7.61, "volume_Å3_per_atom": 21.3, "magnetic_order": "none", "dimensions_of_bonding": 3, "is_polar": false, "nearest_neighbours_Å": {"Pd–Ge": 2.5, "Pd–In": 2.78, "Sr–Pd": 3.36}, "neighbours": {"Sr": "8 Pd at 3.36 Å, 4 Ge at 3.40 Å and 4 In at 3.63 Å [1 more Ge at 3.74 Å]", "Pd1": "4 Ge at 2.54 Å, 4 Pd at 3.14 Å and 4 Sr at 3.36 Å", "Pd2": "1 Ge at 2.50 Å, 4 In at 2.78 Å and 4 Sr at 3.36 Å", "In": "4 Pd at 2.78 Å, 4 In at 3.14 Å and 4 Sr at 3.63 Å [distorted cuboctahedron]", "Ge": "5 Pd (1 at 2.50 and 4 at 2.54 Å) and 4 Sr at 3.40 Å [1 more Sr at 3.74 Å]"}, "shortest_distances_of_other_pairs_Å": {"Ge–Ge": 3.98}, "lowest_mixture_of_other_formulas": [{"formula": "Sr3Pd4Ge4", "space_group": "Immm", "share_of_atoms": 0.55, "formation_energy_eV_per_atom": -0.773, "structure_is_from": "OQMD"}, {"formula": "SrPd3In2", "space_group": "P6mm", "share_of_atoms": 0.25, "formation_energy_eV_per_atom": -0.719, "structure_is_from": "our own calculations"}, {"formula": "Pd2In3", "space_group": "P-3m1", "share_of_atoms": 0.167, "formation_energy_eV_per_atom": -0.556, "structure_is_from": "the Materials Project"}, {"formula": "SrPdIn2", "space_group": "Cmcm", "share_of_atoms": 0.033, "formation_energy_eV_per_atom": -0.697, "structure_is_from": "the Materials Project"}], "energy_above_that_mixture_meV_per_atom": -14}, "structure": {"origin_choice": 2, "cell": {"a": 4.447, "c": 10.773}, "sites": [["Sr", "2c", 0.25, 0.25, 0.2342], ["Pd", "2a", 0.75, 0.25, 0], ["Pd", "2c", 0.25, 0.25, 0.6547], ["In", "2b", 0.75, 0.25, 0.5], ["Ge", "2c", 0.25, 0.25, 0.8867]], "relaxed_in": "r²SCAN", "before_relaxation": {"source": "a guess, made by putting other elements into another crystal's structure, and relaxing or resizing it with learned potentials", "space_group": "P4/nmm", "origin_choice": 2, "cell": {"a": 4.461, "c": 10.708}, "sites": [["Sr", "2c", 0.25, 0.25, 0.2337], ["Pd", "2a", 0.75, 0.25, 0], ["Pd", "2c", 0.25, 0.25, 0.6551], ["In", "2b", 0.75, 0.25, 0.5], ["Ge", "2c", 0.25, 0.25, 0.8869]]}}, "notes_on_the_results": {"notes": ["The formation energy is relative to fcc Sr (ferromagnetic in r²SCAN, unlike the real metal; the moments lower that metal by about 8 meV per Sr atom), fcc Pd (ferromagnetic in r²SCAN, unlike the real metal; the moments lower that metal by about 10 meV per Pd atom), tetragonal In and diamond Ge.", "The relaxed crystal is itself among the listed phases, one built by analogy with a form of SrPt₂InGe.", "No lower state came from starting with parallel or opposed spins."]}, "run_times": {"relaxation_and_ground_state": ["The learned potential PET-MAD, first guess at the structure, which DFT may not use (10 atoms): 12 s on 4 vCPUs (Intel Xeon).", "r²SCAN single point, 9 runs: from 11 s (10 atoms, 144 k-points, light settings) to 35 s (10 atoms, 144 k-points, spin-polarised, light settings) on 4 vCPUs (AMD EPYC), summing to 2.9 min.", "r²SCAN single point, 2 runs (20 atoms, 72 k-points, spin-polarised, light settings): 14 to 15 s each on 16 vCPUs (AMD EPYC).", "r²SCAN relaxation (10 atoms, 196 k-points, 5 steps): 11 s on 16 vCPUs (AMD EPYC).", "r²SCAN single point with band energies (10 atoms, 200 k-points, bands at 121 k-points): 12 s on 16 vCPUs (AMD EPYC).", "Together these used 26 vCPU-minutes."]}}